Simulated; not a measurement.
{"formula": "Sr6AsN2Cl3", "space_group": "C2/m", "property": "orbital make-up of the electronic states", "method": {"name": "r²SCAN+rVV10, with Löwdin's projections of the states", "program": "our DFT code", "known_error": "In our tests on 61 crystals, our DFT code and VASP agreed within 0.05 eV on a centre and 1 point on a share nine times in ten, but another choice of orbitals often changes a share by 10 to 60% of itself, and typically moves a centre by 0.1 eV, or by 0.3 for an early metal's d and 0.7 for a metal's p."}, "notes": ["Our DFT code projects the states on free atoms' orbitals, made orthogonal by Löwdin's method, and our own script averages over energy, so counts and shares are approximate.", "A shell's centre is the mean energy of the middle 80% of its filled states, over all its element's atoms, and its marks are the means around their 10% and 90% points. Its count includes its share of the bonds, so a formally empty shell has one too.", "What a shell has below the lowest energy that is counted, as in the 2s bands of N, O and F, is left out, so its count can be short.", "Energies are from the valence-band top, and states are counted down to −12 eV, or −17 for As 4s. A shell may have gaps between its marks, so its centre is a mean and needn't be a level. Weight in a distant band can pull a mark far out, and the centre too.", "The shares of the highest filled and the lowest empty state are means over any states that are degenerate with them. Those within 0.3 eV can differ, since a flatter band nearby can outweigh that state.", "The rest of the states lies in shells that aren't named, such as most elements' outer s, or in no orbital, as between the atoms. Most metals' empty p shells aren't projected on, so their neighbours' counts and shares take in part of that weight.", "The empty d shell of Sr is projected on for the shares, and not for the counts.", "The d shell of Sr is wide enough to take in part of the neighbours' states, so its weight in the filled states can be too high.", "The remaining notes are on the crystal's structure and ground state.", "The gap in r²SCAN+rVV10 is typically 20 to 30% too narrow, by our tests."], "values": {"filled_shells": {"As 4s": {"electrons_per_atom": 1.7, "centre_eV": -8.69, "lower_mark_eV": -8.7, "upper_mark_eV": -8.6}, "As 4p": {"electrons_per_atom": 5.0, "centre_eV": -0.57, "lower_mark_eV": -1.2, "upper_mark_eV": -0.1}, "N 2p": {"electrons_per_atom": 4.9, "centre_eV": -0.57, "lower_mark_eV": -1.1, "upper_mark_eV": -0.2}, "Cl 3p": {"electrons_per_atom": 5.7, "centre_eV": -5.04, "lower_mark_eV": -5.5, "upper_mark_eV": -4.6}}, "shares_within_0.3_eV_of_the_valence_band_top_percent": {"N 2p": 45, "As 4p": 29, "Sr 4d": 22, "Cl 3p": 1, "the rest": 3}, "shares_within_0.3_eV_of_the_conduction_band_bottom_percent": {"Sr 4d": 93, "N 2p": 1, "Cl 3p": 1, "the rest": 5}, "shares_of_the_highest_filled_state_percent": {"N 2p": 40, "As 4p": 35, "Sr 4d": 20, "Cl 3p": 2, "the rest": 3}, "shares_of_the_lowest_empty_state_percent": {"Sr 4d": 95, "the rest": 4}}, "structure": {"cell": {"a": 7.049, "b": 12.207, "c": 7.455, "beta": 108.6}, "sites": [["Sr", "4i", 0.3014, 0, 0.7994], ["Sr", "8j", 0.248, 0.3154, 0.8005], ["As", "2a", 0, 0, 0], ["N", "4g", 0, 0.3331, 0], ["Cl", "2d", 0, 0.5, 0.5], ["Cl", "4h", 0, 0.163, 0.5]], "relaxed_in": "r²SCAN+rVV10", "starting_structure": "a calculated one from the Alexandria database"}, "ground_state": {"method": "r²SCAN+rVV10", "program": "our DFT code", "energy_above_hull_meV_per_atom": 49, "magnetic_order": "none"}, "run_times": {"this_property": ["Our DFT code, r²SCAN+rVV10 single point with density of states, 2 runs (12 atoms, 100 k-points, 800-point k-mesh for the density of states): 42 to 46 s each on 16 vCPUs (Intel Xeon).", "Of these, the runs added for the analysis of the shells (methods run: r²SCAN+rVV10) used 12 vCPU-minutes.", "Of these, the runs added for the analysis of the band edges (methods run: r²SCAN+rVV10) used 11 vCPU-minutes.", "A calculation may also rest on runs that weren't added for it."]}}